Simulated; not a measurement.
{"property": "adsorption energy", "adsorbate": "Hf(NMe2)4", "adsorbate_name": "tetrakis(dimethylamido)hafnium", "adsorbate_formula": "C8H24HfN4", "surface": "Ru(0001), with a quarter layer of O in hcp hollows (2×2)", "series": ["Adsorption of compounds of Hf on Ru(0001), with a quarter layer of O in hcp hollows (2×2), changing the ligands", "Adsorption of the compounds M(NMe2)4 on Ru(0001), with a quarter layer of O in hcp hollows (2×2), changing the central atom M", "Adsorption of Hf(NMe2)4 on metals with adsorbed O, changing the metal, with its usual cover of O", "Adsorption of Hf(NMe2)4 on the metals, nitrides and oxides that meet in selective deposition, changing the surface", "Adsorption of Hf(NMe2)4 on Ru(0001), changing how the surface is ended"], "definition": "The energy of the slab with one adsorbate, less those of the relaxed clean slab and the free adsorbate, so that a negative one means binding. It has no zero-point, thermal or spin–orbit term.", "method": "Plane-wave PAW DFT, with a dipole correction and Gaussian smearing of 0.2 eV, extrapolated to none. r²SCAN+rVV10 relaxed the slabs at a cutoff of 570 eV with a shifted 2×2 mesh, and their energies are single points with a shifted 3×3 mesh. rev-vdW-DF2 and vdW-DF2 each relaxed the lowest structure and its references again, with no search of its own (so a looser form may be lower in it) and with the slab scaled to its own lattice, at 510 eV (570 for vdW-DF2). The free adsorbate is in a box, at Γ with 0.01 eV of smearing, relaxed from a conformer that the learned potential OrbMol chose. The DFT code's cutoffs are the middle of a smooth edge, and its single points have its search for lower electronic states. The slab's runs have no spin.", "slab": "The slab was cut from the bulk crystal, with 4 atomic layers. The lowest 2 are held at the bulk's places. Its cell has 64 Ru and 4 O, and one adsorbate on one side, which is 0.99 per nm².", "search": "The learned potential PET-MAD with D3 and another learned potential proposed poses from 240 starts and 48 further moves. DFT took a few steps in 10 trials, and went on to relax 2. The search was for the whole molecule, and didn't look for its reactions, whose products may lie much lower. Starts were put in contact, so a barrier may lie between the gas and a structure here.", "known_errors": "This sort of face wasn't checked against measurements. On others r²SCAN+rVV10 mostly bound small adsorbates too strongly, with mean errors of 23% for atoms, radicals and CO on bare metals, 31% for other molecules there and 41% on bare conducting compounds. Against the RPA on its own structures, on Cu, Ru, Mo and TiN, r²SCAN+rVV10 bound molecules more strongly by 0.42 eV on average (44%, in 38 cases), and atoms and radicals by 0.45 eV (12%, in 17). rev-vdW-DF2 did so by 21% and 13%. In 70 random cases, two searches that were at least as thorough as this one differed by over 0.05 eV in five (by up to 1.2 eV, or about 50%), and in a sixth only one of them found a minimum with the molecule whole. So a lower structure is missed in a few per cent or more. In 25 cases, 1.3 to 2 times the area moved the energy by 0.02 eV on average (1%), and 0.19 at most. On ten metallic faces two more held layers moved CO's and O's energies by 0.06 eV on average (2%), and by 0.13 at most.", "adsorption_energy_eV": {"r²SCAN+rVV10": -3.23, "rev-vdW-DF2": -2.67, "vdW-DF2": -1.83}, "agreement": "The 3 functionals agree on the sign. They span 1.40 eV, or 43% of r²SCAN+rVV10's value.", "log10_of_the_desorption_rate_per_s": {"about": "Only an estimate, which takes the binding energy for the barrier. Its prefactor of 1e16 per second is assumed, and could be off by two or three powers of ten. Each 0.1 eV of error in the energy is about another, and r²SCAN+rVV10 mostly binds too strongly, so the true rate is probably higher, and may lie outside the range. A reaction may come first.", "150 °C": {"r²SCAN+rVV10": -22, "range_over_the_functionals": [-22, -6]}, "300 °C": {"r²SCAN+rVV10": -12, "range_over_the_functionals": [-12, 0]}}, "in_r²SCAN+rVV10": {"geometry": {"about": "A bond here is a distance within 0.4 Å of the sum of two covalent radii, or 0.3 Å with H.", "binding": "Its Hf is bonded to 1 O of the surface; 2 of its N are each bonded to 1 Ru of the surface.", "bonds_to_the_surface": {"adsorbate Hf (which had bonds to 4 N) to surface O (which had bonds to 3 Ru)": {"ang": [2.17], "bond_index_ICOBI": [0.46]}, "adsorbate N (which had bonds to 2 C and 1 Hf) to surface Ru": {"ang": [2.25, 2.26], "bond_index_ICOBI": [0.41, 0.42]}}, "height_of_its_lowest_N_over_the_outermost_O_ang": 1.14, "its_most_changed_bonds_free_and_adsorbed_ang": {"Hf–N": [[2.034, 2.374], [2.034, 2.349], [2.035, 2.056], [2.034, 2.038]], "C–N": [[1.445, 1.477], [1.445, 1.475], [1.449, 1.477], [1.449, 1.474]], "C–H": [[1.096, 1.086], [1.092, 1.084], [1.096, 1.088], [1.096, 1.09]]}, "largest_move_in_the_slab_but_for_H_ang": {"Ru": 0.17}, "shortest_distance_to_its_periodic_images_ang": 2.47}, "parts_of_the_energy_eV": {"straining_the_slab": 0.59, "straining_the_adsorbate": 2.98, "between_its_periodic_images_without_the_slab": -0.06, "joining_the_two_in_those_shapes": -6.74}, "rVV10's_term_within_the_whole_eV": -1.47, "bader_charges_e": {"net_on_the_adsorbate's_atoms": 0.32, "at_its_closest_bonds_before_and_after": {"adsorbate Hf (which had bonds to 4 N)": [2.4, 2.43], "surface O (which had bonds to 3 Ru)": [-0.93, -1.09], "adsorbate N (which had bonds to 2 C and 1 Hf)": [-1.27, -1.14], "surface Ru": [-0.01, 0.17]}}, "dipole_of_the_free_adsorbate_debye": 0.01, "work_function_clean_and_covered_eV": [5.29, 3.93], "d_band_centre_of_the_clean_site_from_the_fermi_level_eV": {"Ru": -1.64}, "other_relaxed_structures": [{"binding": "Its Hf is bonded to 1 O of the surface; 2 of its N are each bonded to 1 Ru of the surface.", "closest_bonds": ["adsorbate Hf (which had bonds to 4 N) to surface O (which had bonds to 3 Ru), 2.12 Å", "adsorbate N (which had bonds to 2 C and 1 Hf) to surface Ru (which had 1 O among its neighbours), 2.22 Å"], "energy_from_the_same_zero_eV": -2.94}], "structure": {"about": "In Å, from the slab's nearest atom, with z along the outward normal.", "cell_ang": [[10.788, 0.0, 0.0], [-5.394, 9.343, 0.0], [0.0, 0.0, 31.0]], "adsorbate": ["Hf 2.78 -3.09 1.64", "C 2.23 -4.06 4.53", "N 2.64 -4.42 3.18", "C 2.74 -5.86 3.07", "H 1.32 -4.60 4.81", "H 3.00 -4.32 5.27", "H 2.02 -2.99 4.61", "H 3.53 -6.26 3.72", "H 2.95 -6.17 2.04", "H 1.79 -6.34 3.37", "C -0.27 -2.25 1.96", "N 0.45 -3.27 1.18", "C -0.02 -4.56 1.74", "H -0.07 -2.38 3.03", "H 0.03 -1.24 1.68", "H -1.36 -2.34 1.81", "H 0.52 -5.41 1.32", "H -1.09 -4.70 1.55", "H 0.13 -4.57 2.82", "C 3.68 -1.22 3.79", "N 2.88 -1.27 2.58", "C 2.42 0.07 2.28", "H 4.07 -2.20 4.06", "H 3.07 -0.86 4.64", "H 4.53 -0.53 3.68", "H 1.77 0.09 1.41", "H 1.85 0.49 3.12", "H 3.26 0.75 2.08", "C 5.92 -2.37 1.87", "N 5.07 -3.36 1.19", "C 5.48 -4.66 1.75", "H 5.62 -1.36 1.65", "H 5.89 -2.53 2.95", "H 6.97 -2.50 1.57", "H 4.92 -5.49 1.31", "H 6.54 -4.85 1.58", "H 5.30 -4.67 2.83"], "nearest_atoms_of_the_slab": ["O 0.00 0.00 0.00", "O 5.38 0.00 0.02", "O 2.71 -4.68 0.15", "O 8.10 -4.71 0.00", "Ru 5.35 -3.18 -1.04", "Ru 0.06 -3.16 -1.04", "Ru 1.30 -5.53 -1.13", "Ru 4.10 -5.54 -1.13", "Ru 1.43 -0.85 -1.13", "Ru 6.67 -5.54 -1.12", "Ru -1.26 -5.54 -1.12", "Ru 2.70 -3.10 -1.20", "Ru 8.09 -3.06 -1.10", "Ru 6.83 -0.85 -1.10", "Ru 2.70 1.52 -1.19", "Ru -1.43 -0.86 -1.11", "Ru 3.97 -0.85 -1.11", "Ru 5.39 -7.72 -1.12", "Ru 0.00 -7.72 -1.12", "Ru 2.70 -7.82 -1.20"]}}, "as_the_other_functionals_relaxed_it": {"rev-vdW-DF2": {"lattice_longer_by_percent": 0.5, "bond_from_its_Hf_to_O_ang": 2.2}, "vdW-DF2": {"lattice_longer_by_percent": 3.6, "bond_from_its_Hf_to_O_ang": 2.19}}, "orbital_levels_from_the_vacuum_eV": {"about": "An empty level within 1.2 eV of the vacuum is left out.", "r²SCAN+rVV10": {"free_adsorbate": {"highest_filled": -4.74}}}, "runs_below": "They are those on the slab with its adsorbate, and any that ran out of memory. The references' had like inputs, and are left out with their warnings. The first steps were stopped after six on purpose, which the DFT code can call a failure.", "run_times": ["run in the DFT code that needed more memory: 73 s on 8 vCPUs (AMD EPYC).", "relaxations with a learned potential, and not DFT (105 atoms): 50 s on one shared H100.", "search for poses with the learned potential PET-MAD-S 1.6.0 and D3 (105 atoms): 1,260 s on 16 vCPUs (AMD EPYC).", "r²SCAN+rVV10 first steps from several poses in the DFT code, 3 runs (105 atoms): 440 to 916 s each on 8 vCPUs (AMD EPYC).", "r²SCAN+rVV10 relaxation, 2 runs (105 atoms): 376 to 639 s each on 8 vCPUs (AMD EPYC).", "r²SCAN+rVV10 single point, 2 runs (105 atoms): 240 to 435 s each on 16 vCPUs (AMD EPYC).", "rev-vdW-DF2 relaxation (105 atoms): 232 s on 8 vCPUs (AMD EPYC).", "rev-vdW-DF2 single point (105 atoms): 76 s on 16 vCPUs (AMD EPYC).", "vdW-DF2 relaxation (105 atoms): 307 s on 8 vCPUs (AMD EPYC).", "vdW-DF2 single point (105 atoms): 90 s on 16 vCPUs (AMD EPYC)."]}